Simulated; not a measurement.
{"formula": "Sr2AgFe2N3", "space_group": "C2/c", "property": "altermagnetism and spin splitting", "method": {"name": "r²SCAN", "program": "dft", "known_error": "Its classing of a given order agreed with a second analysis for all 137 antiferromagnets in our tests, so it is as sure as the calculated order and structure."}, "notes": ["The remaining notes are on the crystal's structure and ground state.", "r²SCAN can choose the wrong magnetic order, or give one to a crystal that really has none.", "r²SCAN puts the magnetic metals Cr, Fe and Co too low in energy beside many of their compounds, so this crystal's energy above the hull may be too high."], "caution": "The crystal's structure or ground state is in some doubt; see the notes after the results.", "structure": {"cell": {"a": 6.74, "b": 11.357, "c": 6.721, "beta": 90.94}, "sites": [["Ag", "4e", 0, 0.1829, 0.25], ["Sr", "8f", 0.2515, 0.4326, 0.102], ["Fe", "8f", 0.1287, 0.297, 0.6069], ["N", "4e", 0, 0.5868, 0.25], ["N", "8f", 0.15, 0.136, 0.5338]], "relaxed_in": "r²SCAN", "starting_structure": "a calculated one from the Open Quantum Materials Database"}, "values": {"is_altermagnet": false, "largest_spin_moment_within_a_sphere_μB": 2.53, "best_other_order_less_best_altermagnet_meV_per_magnetic_atom": -339}, "ground_state": {"method": "r²SCAN", "program": "dft", "energy_above_hull_meV_per_atom": 18, "magnetic_order": "antiferromagnetic"}, "notes_on_the_results": {"notes": ["In the calculated order, spins are opposed in all of the Fe–Fe pairs at 2.44 Å and in all at 2.61 Å. The real crystal's pattern can be another.", "It isn't an altermagnet, since a translation takes one spin's atoms to the other's, which makes the two spins' bands the same at every k-point. Of the orders that were searched, the best altermagnet lies 339 meV per Fe higher. That compares the best order of each sort on the structure and k-points of the search's rougher runs, and so leaves out what each gains by relaxing.", "The remaining notes are on the crystal's structure and ground state.", "Without a U, the gap in r²SCAN of a compound with moments on an open d shell can be several times too narrow."]}}